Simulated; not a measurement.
{"formula": "Rb2UNpSe6", "space_group": "Fm-3m", "property": "magnetic ground state among collinear orders", "method": {"name": "r²SCAN+rVV10", "program": "dft", "known_error": "On compounds of Ce, Yb and the actinides in our tests, it told rightly whether a magnet has a net moment or is an antiferromagnet in 29 of 41, and gave moments to 30 of 43 that have no magnetic order."}, "notes": ["The moments are spins alone, and a site's is that within a sphere whose radius is about 0.4 of its atom's shortest bond.", "The values with spin–orbit coupling rest on a further run, with no atom moved and the spins started along c. All the others leave it out. A small change in an actinide's spin doesn't show that the coupling matters little.", "A partly filled 5f shell has several states in r²SCAN, and a calculation can end in one that is up to 0.1 eV per atom above the lowest, with another gap and another ranking of the magnetic orders.", "The moments on uranium and neptunium are the spins alone, without the orbital moment, which opposes the spin and is usually as large or larger. The real moments on uranium and neptunium, and their order, may be quite different, or they may vanish.", "r²SCAN puts the filled 5f levels of uranium and neptunium too high and the empty ones too low, so the real gap may be much wider than r²SCAN's.", "With spin–orbit coupling a gap in r²SCAN+rVV10 is usually too narrow, so it needn't be nearer the real one than the gap without."], "caution": "Some of these results are doubtful; see the notes after them.", "structure": {"cell": {"a": 10.848}, "sites": [["Rb", "8c", 0.25, 0.25, 0.25], ["U", "4a", 0, 0, 0], ["Np", "4b", 0.5, 0.5, 0.5], ["Se", "24e", 0.2455, 0, 0]], "relaxed_in": "r²SCAN+rVV10", "starting_structure": "a calculated one from the Alexandria database"}, "values": {"magnetic_order": "ferromagnetic", "kind_of_order_is_decided_in_this_method": false, "net_moment_μB_per_formula_unit": 3.0, "magnetisation_T": 0.11, "site_moments_μB": {"U": 0.35, "Np": 2.97, "Se": -0.08}, "with_spin_orbit": {"sizes_of_spin_moments_μB": {"U": 0.27, "Np": 2.78}, "net_spin_moment_μB_per_formula_unit": 2.82}, "without_it_on_the_same_k_points": {"sizes_of_spin_moments_μB": {"U": 0.29, "Np": 2.97}, "net_spin_moment_μB_per_formula_unit": 3.0}}, "ground_state": {"method": "r²SCAN+rVV10", "program": "dft", "energy_above_hull_meV_per_atom": 79}, "notes_on_the_results": {"notes": ["By their coarse meshes of k-points, the list's energies can be several meV off.", "The magnetic order is undecided, since the orders that were compared may have ended in different structures or states. The values are for the one that ends lowest. The pairs that Se bridges at over 140° are Np–Se–U at 5.42 Å (180°).", "This is the lowest state found from five collinear starts. The list's distances and energies, per Np, are from rougher runs with fewer k-points, on the structure relaxed from parallel spins. With the two compared states relaxed and with the full k-points, the best other state lies 468 meV per Np higher. The list leaves out the state without moments, which lies at +2033.", "The spins lie far apart for so large a coupling. So the final difference probably comes from a distortion or a state that only one of the orders reached."]}}